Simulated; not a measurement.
{"material": "amorphous Ga₀.₆Y₀.₄O₀.₉₁N₀.₃₉ on InGaAs₂", "family": "amorphous insulators on silicon, germanium and other cubic channels", "design": {"channel": "InGaAs2", "host": "Ga", "guest": "Y", "share": 0.4, "nitrogen": 0.3}, "what": "band alignment of amorphous Ga₀.₆Y₀.₄O₀.₉₁N₀.₃₉ and InGaAs₂(001), as the mean of 10 stacks", "method": "A stack is periodic, with two abrupt interfaces on InGaAs₂(001), and has no native oxide, interlayer, hydrogen or fixed charge. Both of the channel's faces end in Ga and In. The insulator has just enough extra anions to take the electrons of the faces' cut bonds. The channel is an unstrained, ordered cell of eight atoms, and not a random alloy. The insulator was melted and quenched between the faces by the learned potential PET-MAD, with every mass set to 25 u, under restraints that keep the channel whole, its back bonds free of anions, the anions apart and the film unpolarised. Then r²SCAN relaxed it for up to about eight steps at one k-point, with the channel's inner planes held, and lined up the two sides by the potentials at their atoms. The insulator's edges are medians over 6 cells of the glass alone, which PET-MAD quenched and r²SCAN relaxed. They are from PBE0 with 1/ε∞ of exact exchange, in one snapshot of PET-MAD's zero-point and 300 K vibrations. The channel's edges are HSE06's at r²SCAN's lattice, with the valence edge raised as spin–orbit coupling raises r²SCAN's. The code is our DFT code, but for the channel's lattice and spin–orbit shift and the glass's ε∞, which are VASP's. The optical permittivity is from r²SCAN in VASP.", "check_against_measurements": {"summary": "This method failed its check, against internal photoemission from one group on 12 channels and photoemission from seven groups on silicon. Between channels, a change in the insulator's conduction edge over the channel's valence edge was 0.68 eV off (root mean square), where 0.5 was allowed and predicting no change gives 0.70. A change of insulator was 0.69 eV off for electrons, against 0.64, and 0.87 for holes, against 0.92. Without silica, both were about twice as far off as predicting no change. Against internal photoemission, the conduction edges of insulators other than silica lay 0.5 eV too low on silicon, on average, and 0.5 eV too high on germanium. Barriers for holes were 0.7 eV too high on average, and Al₂O₃'s and HfO₂'s on silicon 0.9 to 2.3 eV too high. Nine of the alloy channels weren't compared, SiGe among them. The channel's gap, which the barrier for electrons subtracts, is unchecked, as are the density, the permittivity and the bonds.", "properties": {}}, "caveats": ["The potential feels no long-range field, and it sets where the ions near the interface end up, and so the interface's dipole. Melting eight pairs again in r²SCAN moved their mean barriers by up to 0.7 eV, and the standard errors leave that out.", "A stack has a gap if r²SCAN gives it over 0.3 eV at its one k-point. The others are averaged in, and the mean is unsound if they are the majority.", "By our own rule, a cell is partly crystallised if its cations' strongest Bragg peak is over half a perfect crystal's. Glassy ones have 0.15 to 0.4 of it, and some lie between.", "The hybrid's gaps of these glasses can miss those of real films by about 2 eV either way. Silica's is 9.9 eV against a measured 8.9 (Afanas'ev and Stesmans, 2000)."], "percent_of_stacks_with_a_gap": 90.0, "channel_gap_ev": 0.52, "values": {"electron_barrier_ev": 1.586, "hole_barrier_ev": 1.712, "insulator_gap_ev": 3.819, "density_g_cm3": 5.077, "optical_permittivity": 4.2}, "standard_errors_of_sampling": {"electron_barrier_ev": 0.097, "hole_barrier_ev": 0.098, "insulator_gap_ev": 0.057, "density_g_cm3": 0.049, "optical_permittivity": 0.047}, "standard_deviation_between_stacks_ev": 0.255, "with_the_glass_edges_from": {"r2scan": {"electron_barrier_ev": 1.132, "hole_barrier_ev": 0.856}, "hse06": {"electron_barrier_ev": 1.416, "hole_barrier_ev": 1.432}, "dielectric_dependent_pbe0_at_rest": {"electron_barrier_ev": 1.7, "hole_barrier_ev": 1.741}}, "partly_crystallised_but_counted_with_the_rest": {"stacks": "0 of 10", "cells_of_the_glass": "0 of 6"}, "definitions": "The barrier for holes is the channel's valence edge less the insulator's, and that for electrons is the insulator's conduction edge less the channel's. By our own rule, the glass's valence edge passes over one filled level for every 20 anions, which in oxides usually puts it 0.2 to 0.7 eV under the highest, and with nitrogen can put it further. Its conduction edge passes over up to as many empty levels that are spread over fewer than ten atoms.", "run_times": ["r²SCAN and HSE06 on the channel's crystal in our DFT code (8 atoms): 279 s on 16 vCPUs (AMD EPYC).", "melt, quench and vibrations of the glass with PET-MAD, 6 runs (115 atoms): 2,278 to 2,410 s each on 4 vCPUs (AMD EPYC).", "r²SCAN relaxation of the glass in our DFT code, 6 runs (115 atoms): 124 to 442 s each on 16 vCPUs (AMD EPYC, Intel Xeon).", "levels of the glass in our DFT code, once with HSE06 and twice with dielectric-dependent PBE0, 6 runs (115 atoms): 286 to 561 s each on 16 vCPUs (AMD EPYC, Intel Xeon).", "melt and quench of the insulator on the channel with PET-MAD, 10 runs (260 atoms): 672 to 1,534 s each on 16 vCPUs (AMD EPYC, Intel Xeon).", "r²SCAN relaxation of the stack in our DFT code, 10 runs (260 atoms): 292 to 2,366 s each on 16 vCPUs (AMD EPYC, Intel Xeon)."]}